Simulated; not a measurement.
{"formula": "Mg2Ga2Se4S", "space_group": "P-3m1", "property": "effective masses", "method": {"name": "r²SCAN+rVV10 without spin–orbit coupling or phonons, as the bare bands' conductivity masses, averaged over each edge's carriers at 300 K", "program": "The DFT code and BoltzTraP2 26.3.1", "known_error": "In our tests against HSE06 with spin–orbit coupling, r²SCAN's mean masses were 8% off for the electrons of 12 semiconductors and 13% off for the holes of nine, which were mostly too light."}, "notes": ["A carrier's mass is the harmonic mean over directions.", "The distance to the next band is the least at one k-point, among the states within 0.1 eV of the edge.", "Spin–orbit coupling splits a degenerate valence top, and can make the holes' density-of-states mass lighter.", "Values are capped at 50 mₑ. A heavier mass is only rough, and the interpolation's noise can make it far too light.", "The remaining notes are on the crystal's structure and ground state.", "The gap in r²SCAN+rVV10 is typically 20 to 30% too narrow, by our tests."], "values": {"electron_mass_mₑ": 0.17, "electron_masses_by_direction_mₑ": {"in the ab plane": 0.15, "along c": 0.29}, "electron_density_of_states_mass_mₑ": 0.18, "effective_density_of_conduction_states_at_300_K_per_cm3": 1.8e+18, "conduction_bottom_at": "Γ", "distance_to_the_next_conduction_band_eV": 0.56, "hole_mass_mₑ": 1.7, "hole_masses_by_direction_mₑ": {"in the ab plane": 1.1, "along c": "over 50"}, "hole_density_of_states_mass_mₑ": 3.4, "effective_density_of_valence_states_at_300_K_per_cm3": 1.6e+20, "valence_top_at": "Γ", "distance_to_the_next_valence_band_eV": 0.0}, "structure": {"cell": {"a": 3.838, "c": 15.874}, "sites": [["Mg", "2d", "1/3", "2/3", 0.0936], ["Ga", "2d", "1/3", "2/3", 0.6725], ["Se", "2d", "1/3", "2/3", 0.3966], ["Se", "2d", "1/3", "2/3", 0.8175], ["S", "1a", 0, 0, 0]], "relaxed_in": "r²SCAN+rVV10", "starting_structure": "a calculated one, made by putting other elements into a structure from the Materials Project or the Crystallography Open Database and relaxing it with the learned potential PET-OMat"}, "ground_state": {"method": "r²SCAN+rVV10", "program": "dft", "energy_above_hull_meV_per_atom": 21, "magnetic_order": "none"}, "notes_on_the_results": {"notes": ["Holes, whose edge lies at Γ: 1.12 mₑ in the ab plane and 160 along c, with a harmonic mean of 1.67. Their density-of-states mass, with all bands and valleys, is 3.38 mₑ. Two bands meet at the edge."]}, "run_times": {"this_property": ["r²SCAN+rVV10 single point with band energies (9 atoms, 72 k-points, bands at 38 k-points): 14 s on 4 vCPUs (AMD EPYC).", "r²SCAN+rVV10 single point with band energies, 5 runs (9 atoms, 72 k-points): from 9 s (bands at 131 k-points) to 15 s (bands at 320 k-points) on 16 vCPUs (AMD EPYC), summing to 56 s.", "BoltzTraP2, band interpolation and Boltzmann transport (9 atoms, 5 bands, 425 irreducible k-points): 27 s on 4 vCPUs (AMD EPYC).", "Together these used 18 vCPU-minutes."]}}